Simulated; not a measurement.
{"formula": "Co2AlGe", "space_group": "P4/mmm", "property": "optical response and colour of a metal", "method": {"name": "r²SCAN", "program": "dft", "known_error": "In our tests on 21 metals, its reflectance near 633 nm missed the measured one by 4 percentage points in the median, but by 19 to 28 in copper, TiN and AuAl₂, and in an earlier test by 38 in VN."}, "notes": ["The spectrum is that of independent particles, without local fields or spin–orbit coupling. The free electrons' damping isn't calculated, but taken as 0.1 eV. The transitions between bands are smeared by 0.1 eV, and their lifetimes, which would smooth peaks and dips, are left out.", "A reflectance is a flat surface's at normal incidence, and the colour is that of its mirror reflection in daylight. They and ε are means over polarisations. The film is free-standing and has that mean ε, and the sunlight is AM1.5G. The sphere is far smaller than the wavelength, and a value for a range is a mean over photon energy. The dip is the lowest clear local minimum from 390 to 750 nm, and its place is only rough.", "These are the figures of the magnetic order that is given, and can change much with that order. The plasma energy and colour can be far off if the moments are false.", "The lowest plasmon is taken as the first energy at which ε₁ rises through zero with an ε₂ under 2, or under 5 if that zero is sharp. The strongest peak of energy loss can lie far higher. Over 8 eV ε₁ often grazes zero, so the plasmon can be many eV wide, and another zero could have counted. Its energy hasn't been tested against measurement.", "The remaining notes are on the crystal's structure and ground state.", "r²SCAN puts the magnetic metals Cr, Fe and Co too low in energy beside many of their compounds, so one that has been made can seem unstable, most of all where that element is among its competing phases.", "r²SCAN can give a metal moments that are too large, or that the real one lacks, and can choose the wrong order."], "values": {"unscreened_plasma_energy_of_free_electrons_eV": 5.64, "least_unscreened_plasma_energy_over_polarisations_eV": 5.16, "polarisation_of_plasmon_and_onset": "across c", "lowest_plasmon_eV": 20.64, "interband_onset_eV": null, "reflectance_percent": {"450 nm": 46, "550 nm": 43, "633 nm": 39, "650 nm": 39}, "permittivity_at_633_nm": {"ε1": 6.1, "ε2": 12}, "dip_in_reflectance": {"wavelength_nm": 700, "reflectance_percent": 38}, "interband_ε2": {"0.5 eV": 16, "0.75 eV": 12, "1 eV": 9.5, "1.25 eV": 8.6, "1.5 eV": 9.6, "2 eV": 12, "3 eV": 10, "5 eV": 11}, "colour_CIELAB": {"L*": 71, "a*": -2, "b*": -3, "C*": 4}, "sunlight_absorbed_by_an_opaque_piece_percent": 49, "daylight_through_a_10_nm_film_percent": 32, "width_of_hyperbolic_range_eV": 0.0, "absorption_of_a_small_sphere_in_water_um2_per_um3": {"400 to 700 nm": 15, "700 to 1350 nm": 10}, "mean_interband_ε2_from_800_to_2500_nm": 10}, "structure": {"cell": {"a": 2.869, "c": 5.647}, "sites": [["Co", "2g", 0, 0, 0.2586], ["Al", "1c", 0.5, 0.5, 0], ["Ge", "1d", 0.5, 0.5, 0.5]], "relaxed_in": "r²SCAN", "starting_structure": "a calculated one from the Alexandria database"}, "ground_state": {"method": "r²SCAN", "program": "dft", "energy_above_hull_meV_per_atom": 77, "magnetic_order": "ferromagnetic"}, "notes_on_the_results": {"notes": ["The free electrons' plasma energy is 5.64 eV (5.9 across c and 5.2 along c). The plasmon is given for light polarised across c, where the crystal conducts best. That polarisation's ε₁ first rises through zero at 1.49 eV, but with an ε₂ of 11 that is too damped to count as a plasmon. The lowest zero that is sharp, or has little loss, is the plasmon at 20.64 eV.", "Up to 8 eV, the mean ε₂ of the transitions between bands has local peaks of 14 at 2.6 eV and 18 at 6.1 eV. For light polarised across c, the ε₂ of the transitions between bands is already over 1 at 0.3 eV, the lowest energy that is looked at, so no onset is given. A clear window, in which it stays under 1 just above the plasmon, is looked for only where the plasmon lies under 5 eV.", "Between 0.5 and 5 eV, a small sphere of it in water absorbs with its most prominent peak at 3.24 eV, where its cross-section for each volume is 30 μm² per μm³ and ε is 1.6 + 8.4i for the polarisation that absorbs most. The sphere's plasmon needs ε₁ near −3.5 and a small ε₂.", "From 6.12 eV to 6.38 eV, ε₁ is negative for one polarisation and positive for another. But to count as hyperbolic it has to be larger in size than ε₂ in both, and no such range is 0.05 eV wide. Within that stretch it comes nearest at 6.26 eV, where ε is −2.2 + 17i across c and 2.4 + 18i along c."]}, "run_times": {"this_property": ["r²SCAN single point with independent-particle optics (4 atoms, 4,536 k-points, 2,268-point k-mesh for the optics, 53 bands, k·p interpolation between the k-points, spin-polarised): 69 s on 4 vCPUs (AMD EPYC)."]}}